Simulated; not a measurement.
{"formula": "Sc5RuIr4", "space_group": "P4/mmm", "property": "Bader charges", "method": {"name": "r²SCAN, with Bader's analysis of the density", "program": "our DFT code", "known_error": "In our tests on over 100 crystals, our DFT code's and VASP's mean charges of an element differed by 0.01 e in the median, and by about 0.3 e at most, in perchlorates, where our DFT code's match a calculation with all the electrons."}, "notes": ["Sites are numbered by element in the order of the structure's list, and are given only where an element's atoms differ by 0.05 e or more.", "A Bader charge is not an oxidation state: in a salt it's usually smaller, and in an alloy it also counts how the atoms share the space.", "Our own script averages the atoms' charges, and gives any maximum of the density on a bond between two like atoms of a non-metal or metalloid to those atoms.", "Electrons between the atoms, as in an electride, count as an atom's unless the density has a maximum there.", "The values leave out spin–orbit coupling."], "values": {"mean_charges_e": {"Sc": 1.6, "Ru": -1.44, "Ir": -1.64}, "charges_of_unlike_sites_e": {"Sc1": 1.63, "Sc2": 1.63, "Sc3": 1.56}, "mean_basin_volumes_Å3": {"Sc": 9.5, "Ru": 22.1, "Ir": 23.8}}, "structure": {"cell": {"a": 3.201, "c": 16.079}, "sites": [["Sc", "1a", 0, 0, 0], ["Sc", "2g", 0, 0, 0.2017], ["Sc", "2g", 0, 0, 0.4028], ["Ru", "1d", 0.5, 0.5, 0.5], ["Ir", "2h", 0.5, 0.5, 0.1002], ["Ir", "2h", 0.5, 0.5, 0.3005]], "relaxed_in": "r²SCAN", "starting_structure": "a calculated one from the Alexandria database"}, "ground_state": {"method": "r²SCAN", "program": "our DFT code", "energy_above_hull_meV_per_atom": 14, "magnetic_order": "none"}, "run_times": {"this_property": ["Our DFT code, r²SCAN single point with Bader charges (10 atoms, 512 k-points): 27 s on 4 vCPUs (AMD EPYC)."]}}